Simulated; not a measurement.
{"subject": "Segregation of Mo to the coincidence interface of Rh(111) with N-terminated WC-type TaN(0001)", "series": ["Guests at the coincidence interface of Rh(111) with N-terminated WC-type TaN(0001), in which the guest changes", "Mo at the interfaces of Rh (fcc), in which the other material or the faces that meet changes"], "method": "Plane-wave PAW r²SCAN, at a cutoff of 510 eV, with no spin–orbit coupling, zero-point energy or entropy. The periodic cell has 187 sites and one guest for every 1.00 nm² of the interface, 10.7 Å from its images. Its size is fixed, and its second interface, whose atoms are held, is 12.8 Å away across the Rh. The learned potential PET-MAD proposed forms at the interface from 27 starts. r²SCAN relaxed 6 of those forms, mostly the likeliest to be lowest. The perfect crystal, in a cell of 108 sites, was searched likewise. The starts had the guest both on sites and in holes, and an atom that it replaces goes to the perfect crystal. A guest beside a vacancy wasn't tried, and a large one may lie lower there. Nor was it tried on the sites of the TaN or inside that, where it may lie lower. Relaxations ran to 0.015 eV/Å, looser than the program's default, on 4 k-points with a Gaussian smearing of 0.25 eV. Each energy is a single point on 25 k-points, at a smearing of 0.15 eV, with a search for lower electronic states, extrapolated to no smearing. In those the program solves a few k-points and interpolates to the rest, which isn't its default, and the search's trials take a coarser mesh. The other cells' meshes are about as dense. The other methods are such single points on r²SCAN's lowest structures, scaled to their own volume of Rh: PBEsol (480 eV, lengths × 0.9943) and RPBE (480 eV, lengths × 1.0142). Neighbours are an element's atoms up to 1.25 times as far as its nearest. A segregation energy is a form's energy less that of the guest's lowest form in the perfect crystal, so a negative one means that the interface binds it. Whether the guest would dissolve or precipitate isn't tested.", "known_errors": "In our tests on 6 cases at interfaces, twice the area moved the lowest segregation energy by 0.04 eV on average (8% of the mean size, and at most 0.11 eV), and the change in the work of separation by 0.07 eV on average (8% of the mean size, and at most 0.18 eV). Harder searches on other potentials found a form over 0.05 eV lower, in the bulk or at the interface, in none of 20 random cases, and on the faces in 4 of 20. None of those tests had a compound wire or SiO2. ", "lab_check": "Too few measurements could be compared to pass or fail our segregation energies at interfaces. Against the only one, a loosely measured enthalpy at Al's interface with Al₂O₃, r²SCAN bound the guest too weakly, by 57% of the measured size.", "clean_interface": {"method": "r²SCAN", "surface_cells_of_wire_and_partner": [16, 13], "angle_between_their_shortest_lattice_vectors_deg": 13.9, "wire_strain_percent": 0, "partner_principal_strains_percent": [1.5, 1.5], "wire_thickness_A": 12.8, "partner_thickness_A": 10.0, "wire_atoms_in_a_full_layer": 16, "wire_atoms_added_at_the_interface": 0, "wires_outer_layers": [{"atoms": 16, "spacing_from_the_partners_first_layer_A": 1.81}], "pairs_across_the_interface": {"Rh-N": {"shortest_A": 1.97, "within_2.56_A": {"pairs_per_nm2": 19.0, "mean_A": 2.11}}, "Rh-Ta": {"shortest_A": 2.96, "within_3.74_A": {"pairs_per_nm2": 33.0, "mean_A": 3.38}}}, "work_of_separation_J_m2": 2.57, "work_of_parting_one_layer_within_the_wire_J_m2": 4.37, "found_by": "learned potentials' searches over translations and the number of the wire's atoms, with the lowest forms relaxed in r²SCAN. The orientation and termination were chosen, and the interface was kept sharp."}, "in_the_perfect_crystal": [{"form": "in place of Rh", "r²SCAN": {"site_without_the_guest": {"neighbours": "12 Rh at a mean 2.69 Å", "Voronoi_volume_A3": 13.7}, "guest_to_neighbours_A": {"Rh": [2.67, 2.67, 2.67, 2.67, 2.67, 2.67, 2.67, 2.67, 2.67, 2.67, 2.67, 2.67]}, "guest_Voronoi_volume_A3": 13.5, "largest_move_of_the_host_A": 0.03, "guest_Bader_charge_e": 1.08, "guest_Hirshfeld_moment_muB": 0.0}, "PBEsol": {"guest_Hirshfeld_moment_muB": 0.0}, "RPBE": {"guest_Hirshfeld_moment_muB": 0.0}}], "at_the_interface": [{"form": "in place of Rh, 0.9 Å from the plane", "such_places_per_nm2": 3.0, "r²SCAN": {"site_without_the_guest": {"neighbours": "1 N at a mean 2.15 Å and 9 Rh at a mean 2.67 Å", "Voronoi_volume_A3": 13.0}, "guest_off_that_site_A": 0.48, "guest_to_neighbours_A": {"N": [2.05, 2.24, 2.33], "Rh": [2.62, 2.68, 2.69, 2.7, 2.74, 2.8, 2.9, 2.95, 2.96]}, "guest_Voronoi_volume_A3": 12.3, "largest_move_of_the_host_A": 0.22, "guest_Bader_charge_e": 1.38, "guest_Hirshfeld_moment_muB": 0.0, "segregation_energy_eV": -0.32}, "PBEsol": {"guest_Hirshfeld_moment_muB": 0.0}, "RPBE": {"guest_Hirshfeld_moment_muB": 0.0}}, {"form": "in place of Rh, 3.1 Å from the plane", "such_places_per_nm2": 1.0, "r²SCAN": {"site_without_the_guest": {"neighbours": "12 Rh at a mean 2.69 Å", "Voronoi_volume_A3": 13.7}, "guest_to_neighbours_A": {"Rh": [2.63, 2.64, 2.64, 2.66, 2.66, 2.66, 2.68, 2.68, 2.68, 2.7, 2.7, 2.7]}, "guest_Voronoi_volume_A3": 13.4, "largest_move_of_the_host_A": 0.03, "guest_Bader_charge_e": 1.12, "guest_Hirshfeld_moment_muB": 0.0, "segregation_energy_eV": -0.26}}, {"form": "in place of Rh, 0.8 Å from the plane", "such_places_per_nm2": 3.0, "r²SCAN": {"site_without_the_guest": {"neighbours": "2 N at a mean 2.23 Å, 9 Rh at a mean 2.71 Å and 2 Ta at a mean 3.34 Å", "Voronoi_volume_A3": 12.9}, "guest_to_neighbours_A": {"N": [2.14, 2.16], "Rh": [2.6, 2.6, 2.67, 2.7, 2.71, 2.72, 2.72, 2.78, 2.81]}, "guest_Voronoi_volume_A3": 12.4, "largest_move_of_the_host_A": 0.09, "guest_Bader_charge_e": 1.32, "guest_Hirshfeld_moment_muB": 0.0, "segregation_energy_eV": -0.25}}, {"form": "in place of Rh, 0.9 Å from the plane", "such_places_per_nm2": 3.0, "r²SCAN": {"site_without_the_guest": {"neighbours": "2 N at a mean 2.38 Å and 9 Rh at a mean 2.70 Å", "Voronoi_volume_A3": 13.0}, "guest_to_neighbours_A": {"N": [2.11, 2.29, 2.36], "Rh": [2.59, 2.64, 2.66, 2.7, 2.74, 2.78, 2.82, 2.82, 2.84], "Ta": [2.84]}, "guest_Voronoi_volume_A3": 12.2, "largest_move_of_the_host_A": 0.18, "guest_Bader_charge_e": 1.35, "guest_Hirshfeld_moment_muB": 0.0, "segregation_energy_eV": -0.15}}, {"form": "in place of Rh, 3.1 Å from the plane (the roomiest site)", "such_places_per_nm2": 3.0, "r²SCAN": {"site_without_the_guest": {"neighbours": "12 Rh at a mean 2.69 Å", "Voronoi_volume_A3": 13.8}, "guest_to_neighbours_A": {"Rh": [2.63, 2.63, 2.64, 2.64, 2.66, 2.67, 2.67, 2.68, 2.69, 2.7, 2.71, 2.72]}, "guest_Voronoi_volume_A3": 13.5, "largest_move_of_the_host_A": 0.11, "guest_Bader_charge_e": 1.1, "guest_Hirshfeld_moment_muB": 0.0, "segregation_energy_eV": -0.12}}, {"form": "in place of Rh, 1.0 Å from the plane (the tightest site)", "such_places_per_nm2": 1.0, "r²SCAN": {"site_without_the_guest": {"neighbours": "1 N at a mean 1.97 Å and 9 Rh at a mean 2.67 Å", "Voronoi_volume_A3": 12.7}, "guest_to_neighbours_A": {"N": [1.98], "Rh": [2.6, 2.6, 2.6, 2.63, 2.63, 2.63, 2.69, 2.69, 2.69]}, "guest_Voronoi_volume_A3": 12.4, "largest_move_of_the_host_A": 0.03, "guest_Bader_charge_e": 1.29, "guest_Hirshfeld_moment_muB": 0.0, "segregation_energy_eV": 0.0}}], "lowest_form": {"segregation_energy_eV": {"r²SCAN": -0.32, "PBEsol": -0.44, "RPBE": -0.24}, "agreement": "The methods agree on the sign. In r²SCAN, PBEsol and RPBE the interface binds the guest. They span 0.20 eV, or 45% of the largest."}, "cohesion": {"method": "The cell is parted between its two materials by 13 Å of vacuum, with a dipole correction, and relaxed. The change in the work of separation is the guest's energy on the faces less that in its lowest form at the interface (Rice and Wang's measure), so a positive one strengthens it and a negative one embrittles it. This is ideal brittle parting, with no plasticity, and it matters only as far as the guest gathers there. r²SCAN relaxed 3 of the potential's forms on the faces. The two materials stay joined at the cell's second interface.", "lab_check": "This sort missed its lab check, of the sign of a guest's effect on adhesion. With the guest in the lowest form that counted on either face, r²SCAN (in some cases r²SCAN+rVV10) had the right sign in 12 of 13 cases where it lowers a measured adhesion, and in 6 of 11 where it raises one (3 of 11 before we found values on oxides' faces unsound, and stopped counting them). With the guest kept on the wire's face those were 9 of 13 and 9 of 11. Most of the measurements are loose, and a bare face can be far more reactive than a real one.", "doubts": ["Some of these results are doubtful; see the notes after them."], "with_the_guest_on_the_face_of_the_wire": {"form": "in place of Rh, 2.1 Å beneath the outermost plane of the face of Rh", "r²SCAN": {"site_without_the_guest": {"neighbours": "12 Rh at a mean 2.68 Å", "Voronoi_volume_A3": 13.6}, "guest_to_neighbours_A": {"Rh": [2.59, 2.6, 2.6, 2.66, 2.66, 2.66, 2.66, 2.66, 2.66, 2.73, 2.73, 2.73]}, "guest_Voronoi_volume_A3": 13.3, "largest_move_of_the_host_A": 0.03, "guest_Bader_charge_e": 1.13, "guest_Hirshfeld_moment_muB": 0.04, "change_in_work_function_eV": -0.04, "segregation_energy_eV": -0.29}, "PBEsol": {"guest_Hirshfeld_moment_muB": 0.0}, "RPBE": {"guest_Hirshfeld_moment_muB": 0.0}, "change_in_work_of_separation_eV_per_guest": {"r²SCAN": 0.03, "PBEsol": 0.18, "RPBE": -0.02}, "at_this_coverage": {"r²SCAN": {"J_m2": 0.0, "percent_of_the_clean_work": 0.2}}, "agreement": "In PBEsol it raises the work of separation of the interface. In r²SCAN and RPBE the value is within 0.05 eV of zero. They span 0.20 eV, or 111% of the largest."}, "with_the_guest_on_the_face_of_the_other_material": {"form": "added, 0.9 Å beyond the outermost plane of the face of TaN", "r²SCAN": {"guest_to_neighbours_A": {"N": [1.9, 1.9, 1.9]}, "largest_move_of_the_host_A": 0.16, "guest_Bader_charge_e": 1.5, "guest_Hirshfeld_moment_muB": 0.01, "change_in_work_function_eV": -1.28, "segregation_energy_eV": 0.18}, "PBEsol": {"guest_Hirshfeld_moment_muB": 0.0}, "RPBE": {"guest_Hirshfeld_moment_muB": 0.0}, "change_in_work_of_separation_eV_per_guest": {"r²SCAN": 0.5, "PBEsol": 0.52, "RPBE": 0.53}, "at_this_coverage": {"r²SCAN": {"J_m2": 0.08, "percent_of_the_clean_work": 3.1}}, "agreement": "The methods agree on the sign. In r²SCAN, PBEsol and RPBE it raises the work of this parting, which isn't the easiest. They span 0.03 eV, or 6% of the largest."}, "notes_on_the_results": {"doubts": ["In r²SCAN, on the faces, the cell without the guest is magnetic, which may be an artefact.", "So its faces are metastable, and the value of a guest that disturbs them is unsure by up to about 0.6 eV."]}}, "structure": {"about": "The lowest form at the interface, relaxed in r²SCAN, in Å, from the guest outwards. The interface is normal to z.", "cell": [[10.749, 0.0, 0.0], [-5.375, 9.309, 0.0], [-5.375, 3.103, 22.718]], "atoms": "Mo 0.00 0.00 0.00; N 0.34 -1.42 1.44; N 1.05 1.36 1.44; N -1.76 0.60 1.40; Rh 1.38 2.19 -0.41; Rh -1.30 2.31 -0.35; Rh 1.17 -2.40 -0.32; Rh -2.66 0.07 -0.42; Rh 2.70 -0.16 -0.40; Rh -1.50 -2.33 -0.38; Rh 1.31 0.65 -2.50; Rh -1.34 0.72 -2.53; Rh -0.06 -1.61 -2.48; Ta 1.52 -0.26 2.69; Ta -1.36 -1.01 2.66; Ta -0.57 1.89 2.64; N 3.15 -0.69 1.49; N -2.61 -2.23 1.43; N -0.97 3.55 1.39; Rh -0.01 3.04 -2.55; Rh 2.65 -1.66 -2.53; Rh -2.76 -1.60 -2.54; Ta 0.72 -3.12 2.66; Ta 2.31 2.60 2.64; N 0.28 -1.45 4.14; Ta -3.41 1.13 2.64; N 1.09 1.43 4.13; N 2.34 -3.60 1.43; N -1.79 0.69 4.12; Rh -0.04 4.57 -0.31; Rh 4.00 2.25 -0.42; N -0.49 -4.35 1.52; Rh 4.02 -2.41 -0.31; Rh -4.06 2.33 -0.40; Rh -0.12 -4.70 -0.39; Rh 2.65 3.02 -2.56; Rh 4.00 0.69 -2.56; Rh -2.71 3.05 -2.54; Rh -4.06 0.74 -2.56; Rh 1.28 -3.95 -2.51; Rh -1.41 -3.94 -2.55; N 1.97 4.25 1.49; N -4.70 -0.02 1.51; Rh -0.04 1.46 -4.72; Rh 1.30 -0.87 -4.72; Rh -1.38 -0.87 -4.72; N -3.88 2.78 1.51; Ta 3.59 -2.41 2.62; Ta -2.18 -3.84 2.63; Ta 4.40 0.45 2.64; N 3.18 -0.73 4.14; Rh 2.61 4.57 -0.35; Ta -4.26 -1.71 2.63; N -2.61 -2.17 4.13; Rh 2.60 -4.67 -0.29; Rh 5.40 -0.01 -0.35; Ta 0.28 4.75 2.61; Ta -2.61 4.02 2.61; N -0.97 3.57 4.11; Rh 2.65 1.46 -4.75; Rh -2.73 1.45 -4.75; Rh -0.03 -3.20 -4.74; Ta 1.52 -0.24 5.54; Ta -1.37 -0.97 5.54; Ta -0.55 1.91 5.53; N 2.36 -3.59 4.12; Rh 5.33 -1.62 -2.51; N 5.25 -2.88 1.39; Rh 3.99 -3.96 -2.52; Rh 1.31 3.79 -4.73; Rh -1.38 3.78 -4.72; N -4.68 -0.03 4.13; Rh 3.98 -0.88 -4.72; N 1.93 4.28 4.12; Rh 2.65 -3.20 -4.71; Rh -4.07 -0.88 -4.72; N -3.84 2.84 4.13; Rh -2.72 -3.19 -4.73; Ta 0.70 -3.11 5.54; Ta 2.34 2.62 5.53; Ta -3.44 1.18 5.53; Rh -5.42 3.03 -2.57; Rh -0.03 -0.11 -6.90; Ta -5.50 3.31 2.66; Ta 3.59 -2.40 5.53; Rh 6.67 -2.32 -0.25; Ta -2.20 -3.83 5.53; N 0.28 -1.42 6.95; N 1.09 1.45 6.93; Ta -4.27 -1.69 5.53; N -1.79 0.71 6.95; N -6.76 2.13 1.54; N 5.24 -2.88 4.10; Rh -4.06 3.78 -4.73; Ta 0.28 4.77 5.53; Ta -2.61 4.05 5.53; Rh -5.42 1.45 -4.75; Rh 1.31 2.21 -6.93; Rh -1.38 2.22 -6.92; Rh 2.66 -0.12 -6.93; Rh -2.73 -0.12 -6.91; Rh 1.32 -2.44 -6.92; Rh -1.38 -2.45 -6.91; N 3.17 -0.72 6.93; N -2.61 -2.15 6.95; Rh 5.33 -3.20 -4.70; N -0.97 3.59 6.95; Rh 6.67 -3.95 -2.52; N 2.36 -3.58 6.96; N -6.76 2.14 4.13; Rh 3.99 2.21 -6.94; Rh -4.07 2.22 -6.93; N -4.68 -0.02 6.93; Rh 4.00 -2.45 -6.93; Rh -0.03 -4.77 -6.93; Ta -6.33 0.47 5.53; N -3.84 2.86 6.93; Ta -5.50 3.33 5.53; Ta 1.50 -0.21 8.42; Ta -1.37 -0.94 8.46; Ta -0.56 1.93 8.43; Rh 5.33 -0.12 -6.93; N -5.90 5.00 4.14; Rh 2.65 -4.77 -6.93; Ta 0.70 -3.08 8.43; Rh -6.75 3.79 -4.74; Ta 2.34 2.66 8.41; Ta -3.44 1.18 8.42; N 5.24 -2.87 6.96; Rh -1.39 0.63 -9.09; Rh 1.29 0.67 -9.10; Rh -0.03 -1.67 -9.09; Ta 3.58 -2.38 8.45; Ta -4.26 -1.67 8.43; Rh -0.06 2.97 -9.12; Rh 2.66 -1.66 -9.11; Rh -2.71 -1.70 -9.09; Ta 0.28 4.80 8.45; N 1.12 1.50 9.55; Ta -2.61 4.07 8.45; N 0.31 -1.39 9.65; N -1.83 0.75 9.65; N -6.75 2.15 6.92; Rh 6.68 -2.45 -6.92; Rh 5.34 -4.77 -6.93; Rh -2.74 2.95 -9.11; Rh 2.65 2.99 -9.14; Rh 3.98 0.63 -9.14; Rh -4.08 0.61 -9.11; Rh -1.34 -4.02 -9.11; Rh 1.33 -4.00 -9.12; N 3.14 -0.66 9.56; N -2.61 -2.18 9.65; N -0.95 3.57 9.66; N -5.90 5.02 6.93; Ta -6.35 0.48 8.41; Ta -5.49 3.35 8.41; N -4.73 0.00 9.55; N -3.87 2.83 9.56; Rh 5.34 -1.72 -9.12; Rh 4.00 -4.02 -9.10; Rh -5.39 2.96 -9.13; N 5.26 -2.83 9.66; Rh -1.37 -0.94 -11.23; Rh -0.13 1.43 -11.28; Rh 1.32 -0.84 -11.28; Rh -1.34 2.16 11.32; Rh 8.02 -4.78 -6.93; N -3.05 5.75 9.66; Rh 1.30 -2.52 11.32; Rh -2.81 1.34 -11.28; Rh 2.63 1.45 -11.33; Rh 0.06 -3.21 -11.28; N -6.75 2.16 9.52; Rh 6.70 -4.03 -9.11; N -8.82 4.31 6.93; Rh 2.72 -3.16 -11.28; N -5.89 4.99 9.55; Rh -4.08 -2.47 11.32; Rh 5.30 1.32 -11.33; Ta -7.56 5.52 8.42; Rh 5.40 -3.38 -11.28; Rh 6.70 -1.05 -11.28; Rh 3.88 -5.59 -11.28; N -8.76 4.32 9.56; Rh 8.12 -3.32 -11.28; Rh 9.45 -5.60 -11.33"}, "run_times": ["relaxations with the learned potential PET-MAD, which propose the guest's sites, 3 runs (108 to 187 atoms): 95 to 243 s each on 16 vCPUs (AMD EPYC, Intel Xeon).", "r²SCAN relaxation, 4 runs (108 to 109 atoms): 101 to 615 s each on 8 vCPUs (AMD EPYC, Intel Xeon).", "r²SCAN single point, with a search for lower electronic states, in the DFT code, 3 runs (108 to 187 atoms): 35 to 323 s each on one H200.", "r²SCAN single point, with a search for lower electronic states, in the DFT code, 5 runs (108 to 187 atoms): 342 to 6,080 s each on 16 vCPUs (AMD EPYC, Intel Xeon, Intel Xeon 6975P-C).", "PBEsol stresses of the perfect crystal, for its lattice, in the DFT code (1 atoms): 6 s on 16 vCPUs (AMD EPYC).", "PBEsol single point, with a search for lower electronic states, in the DFT code, 3 runs (108 to 187 atoms): 22 to 89 s each on one H200.", "PBEsol single point, with a search for lower electronic states, in the DFT code, 5 runs (108 to 188 atoms): 25 to 88 s each on one H100.", "RPBE stresses of the perfect crystal, for its lattice, in the DFT code (1 atoms): 5 s on 16 vCPUs (AMD EPYC).", "RPBE single point, with a search for lower electronic states, in the DFT code, 4 runs (108 to 187 atoms): 22 to 98 s each on one H200.", "r²SCAN relaxation, 8 runs (187 atoms): 279 to 628 s each on 16 vCPUs (AMD EPYC, Intel Xeon).", "r²SCAN single point, with a search for lower electronic states, in the DFT code, in which at least one calculation stopped for want of memory, 3 runs (187 atoms): 166 to 3,490 s each on 16 vCPUs (AMD EPYC, AMD EPYC 9755, Intel Xeon 6975P-C).", "r²SCAN single point, with a search for lower electronic states, in the DFT code, 5 runs (187 to 188 atoms): 186 to 605 s each on one H100.", "RPBE single point, with a search for lower electronic states, in the DFT code, 4 runs (187 to 188 atoms): 63 to 75 s each on one H100.", "r²SCAN relaxation (187 atoms): 23 s on one H200.", "r²SCAN relaxation, 4 runs (187 to 188 atoms): 21 to 37 s each on one H100."]}